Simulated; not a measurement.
{"material": "amorphous SiO₂/largely crystalline HfO₂ with an oxide layer of 75% Lu and 25% P", "family": "dipole layers between amorphous silica and largely crystalline hafnia", "design": {"dopant": "Lu", "codopant": "P", "share": 25}, "added_cations_1e14_per_cm2": {"Lu": 5.44, "P": 1.81}, "method": "Learned potentials made this structure. NEP89 quenched the two films, and PET-MAD relaxed them, and then, with every mass set to 25 u, melted the middle of the stack at 5000 K, held it at 3200 K for 4.5 ps, cooled it to 1400 K in 9 ps and then to 100 K, and relaxed it. r²SCAN at 500 eV (PAW, Γ point, dipole correction) then relaxed it for up to 12 steps, towards 0.12 eV/Å. Atoms tagged 0 stayed where the potentials put them, and those tagged 2 moved as one body. The undoped stacks' and crystalline oxides' values were calculated beforehand in the DFT code, with the same PAW files. A threshold shift is the vacuum step of a blank, which is the same stack with a layer of HfO₂, less this stack's. In trials with P alone, no chain of bonds joined the silica to the hafnia in 3 of 16 cells. The shift of such a cell is that of two separate faces with the oxide between them, and not of a bonded gate stack.", "check_against_measurements": "This method missed its check: for six elements, differences between mean shifts were 0.32 V off, where 0.25 was allowed and predicting no change gives 0.44. That supports a large change's direction, and not its size. The other quantities are unchecked. No measured shift was compared for Lu. No measured shift was compared for P.", "limits": "There is no silicon channel, gate metal or fixed charge, and the layer was put at the interface by hand. The potentials have no explicit long-range electrostatics. PET-MAD's energies favour large dipoles more than r²SCAN's do, so it probably exaggerates differences between layers. The slab's free faces can set its gap. The melt's height is fixed by an assumed volume for each oxide, which the added thickness mostly repeats.", "note": "This is one small glass. Its step scatters from glass to glass by 0.6 to 1.2 V, depending on the layer, so only the mean of many is a prediction. A state's shares are as the DFT code divides it among the atoms, and another division would give other shares.", "zero_of_the_shifts": "The blank only adds HfO₂ to HfO₂, which should shift nothing, yet its vacuum step lies 0.26 ± 0.05 V from that of the stack with no layer, for an unknown cause. So the zero of these shifts is unsure by about that much, and those from the blank were mostly more negative than the measured ones.", "threshold_shift_of_all_cells_V": {"mean": -0.301, "standard_error": 0.088, "cells": 125, "mean_from_the_stack_with_no_layer": -0.046}, "r2SCAN": {"vacuum_step_hafnia_less_silica_eV": -0.323, "slab_gap_eV": 3.337, "highest_filled_state_shares": {"O": 0.96, "Si": 0.0, "Hf": 0.04, "Lu": 0.0, "P": 0.0}, "lowest_empty_state_shares": {"O": 0.43, "Si": 0.03, "Hf": 0.51, "Lu": 0.03, "P": 0.0}, "threshold_shift_V": -1.236, "largest_force_left_eV_per_angstrom": 0.059, "dopants": {"Lu": {"effective_coordination_number": 5.32, "oxygen_bond_angstrom": 2.214, "share_of_its_oxygens_on_Si": 0.48, "share_of_its_oxygens_on_Hf": 0.66}, "P": {"effective_coordination_number": 3.96, "oxygen_bond_angstrom": 1.547, "share_of_its_oxygens_on_Si": 0.0, "share_of_its_oxygens_on_Hf": 0.75}}, "Si_O_Si_bridges": 40, "oxygens_on_one_Si": 16, "O_O_bonds": 0}, "structure_from_the_learned_potentials": {"cell_angstrom": [10.5, 10.5, 29.0], "elements": "O O Si O O O O Si Si O O Si O O O Si O O Si Si Si O O Si O O O Si O O Si Si O O O O O Si Si O O O Si Si O O Si O O Si O O O O O O O O O Si O Si Si O O O O Si Si O O Si O Hf O Hf O Hf Hf O O Hf Hf O O O O Hf O O O O O O O Hf O Hf O Hf O Hf O O Hf O O Hf O O O Hf O Hf O O O O O Hf O O O Hf O O O O Hf Hf O Hf Hf Hf O O O Hf O O O O O Hf O O Lu P O Lu O Lu O Lu O O O Lu O O O O O O Lu P", "tags": "0111010001010011100100100000110011000100101011101110101000011010111101111122111211212222112221121111121221112222222211111211121212211212222112221111111111111111111111", "positions_angstrom": [[2.293, 9.936, 7.085], [7.881, 0.313, 9.654], [3.157, 6.847, 14.247], [9.807, 1.763, 14.253], [10.026, 10.475, 7.29], [4.305, 6.675, 13.092], [7.614, 9.796, 5.981], [3.198, 8.731, 6.49], [0.568, 2.601, 8.558], [4.386, 2.029, 12.197], [9.346, 1.275, 5.193], [3.947, 1.374, 10.762], [1.461, 1.271, 8.566], [9.196, 4.045, 5.324], [3.198, 4.56, 11.04], [6.588, 6.398, 9.667], [6.921, 6.315, 12.734], [6.15, 9.936, 8.137], [1.002, 10.329, 7.984], [7.416, 5.034, 11.903], [3.392, 6.002, 7.367], [3.493, 7.612, 7.643], [6.028, 8.629, 13.223], [0.441, 7.893, 5.69], [5.853, 1.203, 6.175], [0.282, 7.858, 7.332], [1.754, 5.787, 7.433], [6.083, 5.442, 6.632], [8.098, 7.03, 9.834], [5.179, 0.359, 10.408], [0.398, 6.431, 8.142], [9.341, 2.633, 6.114], [6.601, 4.959, 10.485], [3.765, 2.472, 9.624], [2.081, 8.043, 5.418], [0.166, 2.857, 7.016], [4.703, 9.292, 6.009], [3.098, 3.954, 9.558], [6.062, 10.117, 6.52], [10.09, 9.16, 5.109], [10.485, 7.196, 15.648], [6.029, 2.026, 8.636], [7.45, 9.427, 13.409], [9.2, 10.286, 5.885], [1.022, 9.524, 9.487], [1.559, 3.772, 9.104], [1.173, 10.216, 10.963], [9.614, 5.577, 7.546], [10.185, 0.441, 11.236], [0.603, 2.71, 14.293], [9.868, 2.648, 9.63], [6.267, 6.156, 8.075], [7.495, 3.763, 12.828], [4.55, 5.86, 6.165], [2.479, 0.718, 11.044], [10.116, 6.56, 5.178], [7.469, 5.895, 5.859], [5.995, 3.833, 6.636], [8.076, 2.392, 7.093], [6.326, 0.556, 9.26], [1.729, 6.126, 13.904], [9.087, 5.544, 5.97], [8.534, 0.314, 11.117], [3.85, 4.76, 8.336], [1.523, 9.441, 12.378], [9.865, 7.576, 11.89], [5.616, 7.308, 10.713], [9.445, 6.658, 10.696], [6.465, 2.39, 7.118], [7.944, 1.61, 11.858], [0.237, 6.473, 9.723], [5.661, 7.276, 12.372], [9.786, 5.591, 17.415], [4.624, 4.335, 16.155], [4.614, 0.504, 21.882], [8.106, 1.765, 23.46], [7.268, 0.335, 14.256], [1.132, 5.68, 16.17], [2.472, 10.363, 14.133], [6.352, 2.916, 23.889], [9.523, 0.292, 19.341], [1.063, 5.807, 19.688], [9.852, 4.351, 22.358], [7.946, 7.427, 18.539], [4.613, 5.753, 21.876], [9.859, 0.475, 23.835], [1.102, 0.509, 21.877], [4.608, 7.013, 23.458], [10.104, 7.164, 19.668], [8.775, 8.891, 14.198], [9.861, 8.166, 23.887], [8.109, 8.481, 22.074], [4.61, 8.48, 22.069], [3.441, 2.712, 16.722], [4.379, 1.953, 19.182], [4.606, 1.766, 23.46], [1.133, 1.713, 18.799], [4.465, 5.98, 19.718], [4.564, 7.63, 18.607], [2.882, 3.122, 18.688], [4.75, 3.651, 14.262], [1.103, 1.766, 23.459], [7.932, 9.535, 11.87], [1.103, 3.233, 22.068], [1.105, 7.016, 23.454], [2.998, 9.675, 20.23], [4.198, 4.714, 18.149], [8.226, 5.754, 19.651], [6.362, 0.475, 23.832], [4.606, 3.227, 22.066], [2.855, 5.724, 23.82], [9.858, 9.603, 22.361], [8.101, 5.759, 21.877], [2.854, 4.346, 22.355], [8.103, 3.232, 22.07], [1.097, 5.756, 21.874], [2.822, 4.439, 20.242], [1.412, 4.446, 18.002], [6.344, 5.278, 20.135], [4.674, 1.014, 16.804], [2.642, 7.0, 20.083], [2.856, 8.163, 23.886], [3.61, 10.194, 17.809], [2.756, 8.475, 18.631], [9.876, 4.51, 20.069], [6.356, 5.724, 23.834], [6.128, 0.22, 17.945], [6.356, 8.165, 23.891], [9.315, 0.084, 15.352], [6.361, 9.599, 22.363], [8.114, 0.508, 21.879], [9.844, 7.655, 17.616], [4.705, 0.1, 19.724], [6.354, 4.35, 22.36], [6.06, 2.741, 16.753], [9.853, 2.917, 23.887], [2.856, 0.474, 23.828], [8.107, 7.013, 23.462], [2.855, 2.915, 23.886], [1.477, 7.053, 17.766], [0.64, 3.765, 15.551], [1.108, 8.483, 22.064], [9.852, 5.725, 23.83], [2.859, 9.599, 22.361], [2.861, 8.392, 14.536], [6.553, 5.04, 16.397], [6.254, 2.143, 13.357], [7.253, 3.761, 16.905], [2.011, 1.857, 14.172], [3.044, 3.666, 12.883], [10.102, 1.16, 17.061], [0.29, 8.003, 13.671], [0.869, 9.65, 18.131], [7.695, 9.633, 18.764], [8.871, 9.331, 16.909], [0.674, 9.955, 14.921], [3.415, 5.951, 15.639], [9.566, 3.023, 11.618], [8.422, 3.229, 16.116], [6.306, 9.601, 20.311], [7.812, 3.963, 18.345], [0.751, 3.503, 12.861], [9.007, 5.181, 11.388], [4.231, 0.407, 14.974], [9.979, 3.427, 17.73], [0.199, 0.52, 18.39]]}, "structure_after_r2SCAN": {"cell_angstrom": [10.5, 10.5, 29.0], "elements": "O O Si O O O O Si Si O O Si O O O Si O O Si Si Si O O Si O O O Si O O Si Si O O O O O Si Si O O O Si Si O O Si O O Si O O O O O O O O O Si O Si Si O O O O Si Si O O Si O Hf O Hf O Hf Hf O O Hf Hf O O O O Hf O O O O O O O Hf O Hf O Hf O Hf O O Hf O O Hf O O O Hf O Hf O O O O O Hf O O O Hf O O O O Hf Hf O Hf Hf Hf O O O Hf O O O O O Hf O O Lu P O Lu O Lu O Lu O O O Lu O O O O O O Lu P", "tags": "0111010001010011100100100000110011000100101011101110101000011010111101111122111211212222112221121111121221112222222211111211121212211212222112221111111111111111111111", "positions_angstrom": [[2.293, 9.936, 7.085], [7.91, 0.299, 9.588], [3.252, 6.816, 14.149], [9.907, 1.725, 13.979], [10.026, 10.475, 7.29], [4.362, 6.653, 12.971], [7.614, 9.796, 5.981], [3.198, 8.731, 6.49], [0.568, 2.601, 8.558], [4.393, 2.054, 12.107], [9.346, 1.275, 5.193], [3.95, 1.369, 10.707], [1.461, 1.271, 8.566], [9.196, 4.045, 5.324], [3.246, 4.588, 10.965], [6.628, 6.381, 9.647], [6.966, 6.27, 12.697], [6.15, 9.936, 8.137], [1.002, 10.329, 7.984], [7.448, 4.986, 11.866], [3.392, 6.002, 7.367], [3.493, 7.612, 7.643], [6.094, 8.583, 13.204], [0.441, 7.893, 5.69], [5.853, 1.203, 6.175], [0.282, 7.858, 7.332], [1.754, 5.787, 7.433], [6.083, 5.442, 6.632], [8.148, 6.983, 9.782], [5.186, 0.346, 10.384], [0.398, 6.431, 8.142], [9.341, 2.633, 6.114], [6.631, 4.939, 10.451], [3.741, 2.448, 9.555], [2.081, 8.043, 5.418], [0.166, 2.857, 7.016], [4.703, 9.292, 6.009], [3.095, 3.937, 9.519], [6.062, 10.117, 6.52], [10.09, 9.16, 5.109], [10.526, 7.062, 15.459], [6.029, 2.026, 8.636], [7.52, 9.379, 13.342], [9.2, 10.286, 5.885], [1.046, 9.484, 9.438], [1.556, 3.776, 9.082], [1.204, 10.17, 10.908], [9.614, 5.577, 7.546], [10.207, 0.351, 11.203], [0.711, 2.651, 14.123], [9.877, 2.615, 9.637], [6.267, 6.156, 8.075], [7.527, 3.695, 12.755], [4.55, 5.86, 6.165], [2.493, 0.699, 11.013], [10.116, 6.56, 5.178], [7.469, 5.895, 5.859], [5.995, 3.833, 6.636], [8.076, 2.392, 7.093], [6.346, 0.555, 9.253], [1.846, 6.064, 13.777], [9.087, 5.544, 5.97], [8.554, 0.252, 11.056], [3.85, 4.76, 8.336], [1.632, 9.331, 12.248], [9.88, 7.57, 11.825], [5.684, 7.317, 10.668], [9.472, 6.61, 10.67], [6.465, 2.39, 7.118], [7.937, 1.526, 11.807], [0.279, 6.437, 9.718], [5.735, 7.257, 12.319], [9.891, 5.493, 17.267], [4.819, 4.317, 15.95], [4.789, 0.356, 21.582], [8.281, 1.618, 23.161], [7.36, 0.283, 14.197], [1.236, 5.584, 15.983], [2.588, 10.323, 13.938], [6.527, 2.769, 23.59], [9.763, 0.213, 19.137], [1.238, 5.72, 19.448], [10.027, 4.204, 22.058], [8.109, 7.381, 18.309], [4.788, 5.606, 21.576], [10.034, 0.328, 23.535], [1.277, 0.362, 21.577], [4.783, 6.866, 23.158], [10.256, 7.056, 19.448], [8.881, 8.862, 14.066], [10.036, 8.019, 23.588], [8.284, 8.334, 21.775], [4.786, 8.333, 21.769], [3.642, 2.671, 16.448], [4.55, 1.83, 18.819], [4.782, 1.618, 23.161], [1.361, 1.622, 18.552], [4.652, 5.906, 19.447], [4.735, 7.51, 18.271], [3.062, 3.041, 18.41], [4.872, 3.706, 14.051], [1.278, 1.619, 23.16], [7.921, 9.47, 11.776], [1.278, 3.086, 21.768], [1.28, 6.869, 23.155], [3.187, 9.545, 19.922], [4.399, 4.62, 17.918], [8.414, 5.663, 19.354], [6.537, 0.328, 23.532], [4.781, 3.08, 21.766], [3.03, 5.576, 23.52], [10.034, 9.456, 22.061], [8.276, 5.612, 21.578], [3.029, 4.199, 22.056], [8.278, 3.085, 21.77], [1.272, 5.609, 21.575], [2.997, 4.333, 19.96], [1.581, 4.37, 17.756], [6.53, 5.226, 19.813], [4.863, 0.949, 16.568], [2.821, 6.909, 19.791], [3.031, 8.016, 23.586], [3.81, 10.068, 17.489], [2.944, 8.362, 18.32], [10.051, 4.372, 19.781], [6.532, 5.576, 23.534], [6.342, 0.173, 17.694], [6.531, 8.018, 23.591], [9.422, 0.07, 15.188], [6.536, 9.452, 22.064], [8.289, 0.361, 21.579], [9.977, 7.588, 17.395], [4.873, -0.013, 19.442], [6.53, 4.203, 22.06], [6.268, 2.64, 16.356], [10.028, 2.77, 23.588], [3.031, 0.327, 23.528], [8.282, 6.866, 23.162], [3.03, 2.768, 23.586], [1.595, 6.972, 17.513], [0.769, 3.667, 15.395], [1.283, 8.336, 21.764], [10.027, 5.578, 23.53], [3.034, 9.452, 22.061], [2.936, 8.355, 14.453], [6.778, 4.952, 16.164], [6.237, 2.068, 13.298], [7.457, 3.649, 16.63], [2.105, 1.798, 14.006], [3.1, 3.746, 12.806], [10.271, 1.102, 16.861], [0.382, 7.963, 13.569], [1.066, 9.58, 17.857], [7.894, 9.598, 18.565], [9.046, 9.291, 16.716], [0.778, 9.931, 14.733], [3.536, 5.898, 15.507], [9.56, 2.957, 11.655], [8.655, 3.14, 15.879], [6.431, 9.434, 20.017], [7.937, 3.777, 18.101], [0.844, 3.512, 12.734], [9.041, 5.143, 11.366], [4.393, 0.423, 14.689], [10.14, 3.328, 17.596], [0.414, 0.439, 18.161]]}, "run_times": ["melt and quench of 2 cells with the learned potential PET-MAD, 64 runs (166 atoms): 4,031 to 7,036 s each on 4 vCPUs (AMD EPYC).", "r²SCAN relaxation, 126 runs (166 atoms): 109 to 1,159 s each on 16 vCPUs (AMD EPYC, Intel Xeon).", "HSE06 single point, 4 runs (166 atoms): 487 to 1,197 s each on 16 vCPUs (AMD EPYC, Intel Xeon)."]}